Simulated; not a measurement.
{"material": "amorphous Y₀.₈Ba₀.₂O₁.₄ on 4H-SiC", "family": "amorphous insulators on GaN and silicon carbide", "design": {"channel": "4H-SiC", "host": "Y", "guest": "Ba", "share": 0.2, "nitrogen": 0}, "what": "one cell of amorphous Y₀.₈Ba₀.₂O₁.₄", "formula": "Ba8Y32O56", "method": "Quenched from the melt with the learned potential PET-MAD, which also gave the vibrations, and relaxed with its cell in r²SCAN (our DFT code). The gap with vibrations is from one snapshot, so its difference from the gap at rest is noisy. A gap is at Γ. It passes over one filled level for every 20 anions, and up to as many empty ones that are spread over fewer than ten atoms. The optical permittivity is from r²SCAN in VASP.", "check_against_measurements": {"summary": "Barriers for holes were compared with 18 photoemission values from three groups, mostly of simple oxides on GaN. A change of insulator within one group's values was 0.63 eV off, against 1.03 eV for predicting no change, but among the metal oxides alone it was hardly better than predicting no change. Barriers for electrons failed the same check (1.6 eV off, no better than no change), and oxynitrides, the interface's own dipole and the other properties are unchecked.", "properties": {"barrier for holes": {"bar": "missed, with an error in a change of 0.63 eV, where 0.5 was allowed and predicting no change gives 1.03", "least_change_taken_as_resolved": "0.65 eV"}}, "failed": {"barrier for electrons": "an error in a change of 1.63 eV, against a bar of 0.50 and 1.60 for predicting no change"}}, "known_limit": "Against 12 measured cases on GaN and SiC, ten of this method's conduction edges were within about 0.8 eV, as often high as low. MgO's was about 3 eV too low, and that of an oxide of Al and Ti 1.5 eV too high. So a change in the barrier for electrons between insulators was no better than predicting none.", "caveats": ["By our own rule, a cell is partly crystallised if its cations' strongest Bragg peak is over half a perfect crystal's. Glassy ones have 0.15 to 0.4 of it, and some lie between.", "The hybrid's gaps of these glasses can miss those of real films by about 2 eV either way. Silica's is 9.9 eV against a measured 8.9 (Afanas'ev and Stesmans, 2000), and MgO's barriers on GaN are 2.3 eV for holes and 0.1 for electrons, against a measured 1.2 and 2.8 (Supardan and colleagues, 2019)."], "quench_ps": 13.8, "partly_crystallised": false, "density_g_cm3": 4.8, "optical_permittivity_zz": 3.618, "gap_ev": {"r2scan": 3.442, "hse06": 4.397, "dielectric_dependent_pbe0": 5.356, "dielectric_dependent_pbe0_with_vibrations": 4.925}, "cations": {"Ba": {"anions_around": 5.25, "median_bond_angstrom": 2.733}, "Y": {"anions_around": 5.688, "median_bond_angstrom": 2.27}}, "largest_force_left_ev_angstrom": 0.051, "structure_from_learned_potential": {"lattice_angstrom": [[11.868, 0.0, 0.0], [0.0, 11.868, 0.0], [0.0, 0.0, 11.868]], "sites_fractional": [["Ba", 0.2558, 0.8831, 0.6645], ["O", 0.5187, 0.0433, 0.0534], ["O", 0.3267, 0.0166, 0.8396], ["Y", 0.873, 0.5494, 0.5401], ["Y", 0.0377, 0.3553, 0.3469], ["Y", 0.5871, 0.6457, 0.3426], ["Y", 0.4453, 0.1358, 0.9158], ["Y", 0.3335, 0.6251, 0.0964], ["O", 0.9007, 0.9369, 0.6478], ["O", 0.7294, 0.5446, 0.4204], ["O", 0.8623, 0.721, 0.597], ["Y", 0.9213, 0.8076, 0.7797], ["O", 0.1001, 0.3508, 0.1614], ["Y", 0.2604, 0.1158, 0.453], ["O", 0.4013, 0.0181, 0.5531], ["Y", 0.826, 0.5174, 0.8232], ["Y", 0.656, 0.156, 0.11], ["O", 0.7434, 0.918, 0.8223], ["Ba", 0.4321, 0.9256, 0.2019], ["Y", 0.3934, 0.6355, 0.6287], ["O", 0.1115, 0.1844, 0.3506], ["O", 0.285, 0.7086, 0.5015], ["Y", 0.3128, 0.4043, 0.8911], ["O", 0.1488, 0.2141, 0.6079], ["Y", 0.4895, 0.1831, 0.6413], ["Ba", 0.1065, 0.8264, 0.3184], ["O", 0.613, 0.0612, 0.2971], ["O", 0.5916, 0.8278, 0.3343], ["Y", 0.8125, 0.972, 0.9816], ["Ba", 0.5308, 0.8504, 0.9154], ["Ba", 0.1592, 0.8943, 0.9617], ["O", 0.2045, 0.5372, 0.9826], ["Y", 0.7331, 0.9158, 0.2439], ["O", 0.1469, 0.9682, 0.4917], ["Ba", 0.8135, 0.6703, 0.0675], ["Y", 0.9843, 0.3241, 0.6778], ["O", 0.6108, 0.3066, 0.2077], ["Y", 0.5255, 0.2175, 0.3544], ["O", 0.1053, 0.9944, 0.1798], ["O", 0.9343, 0.4972, 0.2526], ["Y", 0.6688, 0.7181, 0.6739], ["O", 0.7004, 0.8553, 0.0788], ["O", 0.6697, 0.5537, 0.1911], ["O", 0.2896, 0.2319, 0.961], ["O", 0.3728, 0.1095, 0.3062], ["Y", 0.7637, 0.4213, 0.2894], ["Y", 0.6016, 0.4547, 0.5517], ["O", 0.7103, 0.4479, 0.9481], ["O", 0.8697, 0.1703, 0.6383], ["O", 0.559, 0.6476, 0.5343], ["O", 0.4954, 0.7416, 0.7396], ["O", 0.4266, 0.6016, 0.2619], ["Y", 0.7981, 0.2105, 0.4713], ["O", 0.8582, 0.3333, 0.8068], ["Y", 0.579, 0.4364, 0.0702], ["Y", 0.2784, 0.3714, 0.591], ["O", 0.679, 0.8861, 0.5738], ["O", 0.6323, 0.1144, 0.5309], ["O", 0.9663, 0.5357, 0.9596], ["O", 0.6582, 0.3277, 0.4292], ["O", 0.8813, 0.8279, 0.312], ["O", 0.3922, 0.2527, 0.4935], ["O", 0.278, 0.5123, 0.7316], ["O", 0.5578, 0.2704, 0.9817], ["O", 0.1144, 0.3333, 0.8216], ["Y", 0.0217, 0.0603, 0.5952], ["O", 0.9154, 0.3671, 0.5016], ["Y", 0.8435, 0.8628, 0.4911], ["Ba", 0.9556, 0.2897, 0.9851], ["Y", 0.2066, 0.167, 0.793], ["O", 0.1857, 0.6286, 0.2241], ["Y", 0.9671, 0.087, 0.2733], ["O", 0.8213, 0.0516, 0.1578], ["O", 0.9766, 0.5113, 0.6969], ["O", 0.7799, 0.6934, 0.8338], ["Y", 0.7367, 0.0339, 0.688], ["O", 0.5871, 0.114, 0.7852], ["O", 0.4067, 0.4867, 0.5181], ["Y", 0.6822, 0.2817, 0.8427], ["O", 0.1005, 0.7438, 0.7923], ["O", 0.7324, 0.5338, 0.6586], ["O", 0.7745, 0.1597, 0.9608], ["Y", 0.2863, 0.5714, 0.3826], ["O", 0.9476, 0.8607, 0.9569], ["O", 0.1745, 0.438, 0.4465], ["Ba", 0.2315, 0.1811, 0.1604], ["O", 0.3575, 0.2703, 0.7439], ["O", 0.5933, 0.3307, 0.684], ["Y", 0.1087, 0.5655, 0.8202], ["O", 0.095, 0.0257, 0.7622], ["O", 0.3531, 0.7957, 0.0486], ["Y", 0.0697, 0.5204, 0.1208], ["O", 0.8879, 0.0424, 0.4333], ["O", 0.4298, 0.5016, 0.9967], ["Y", 0.5514, 0.9604, 0.4679], ["O", 0.8741, 0.2542, 0.2995]]}, "structure_after_r2scan": {"lattice_angstrom": [[11.658, -0.062, -0.033], [-0.062, 12.174, 0.032], [-0.033, 0.032, 11.797]], "sites_fractional": [["Ba", 0.2563, 0.8845, 0.6622], ["O", 0.5253, 0.0443, 0.0521], ["O", 0.3321, 0.0172, 0.8391], ["Y", 0.875, 0.5509, 0.5391], ["Y", 0.0355, 0.3533, 0.3455], ["Y", 0.5859, 0.6459, 0.3417], ["Y", 0.449, 0.1371, 0.916], ["Y", 0.3348, 0.6237, 0.0957], ["O", 0.9024, 0.9359, 0.6514], ["O", 0.7266, 0.5419, 0.4203], ["O", 0.8619, 0.7213, 0.592], ["Y", 0.9196, 0.8079, 0.7826], ["O", 0.1058, 0.3575, 0.164], ["Y", 0.2586, 0.1172, 0.4538], ["O", 0.4006, 0.0213, 0.5525], ["Y", 0.8248, 0.5173, 0.8215], ["Y", 0.6628, 0.1565, 0.1118], ["O", 0.7449, 0.9188, 0.8245], ["Ba", 0.4296, 0.9296, 0.1976], ["Y", 0.3896, 0.6327, 0.63], ["O", 0.1096, 0.1865, 0.3522], ["O", 0.2789, 0.7041, 0.5026], ["Y", 0.3052, 0.3999, 0.8929], ["O", 0.1493, 0.2117, 0.6094], ["Y", 0.4913, 0.1838, 0.6403], ["Ba", 0.1114, 0.8308, 0.3118], ["O", 0.613, 0.0595, 0.297], ["O", 0.5871, 0.8274, 0.3339], ["Y", 0.8169, 0.9729, 0.9837], ["Ba", 0.5306, 0.858, 0.9084], ["Ba", 0.1634, 0.8974, 0.9602], ["O", 0.2028, 0.537, 0.9828], ["Y", 0.7304, 0.9149, 0.2424], ["O", 0.1421, 0.971, 0.4892], ["Ba", 0.805, 0.6701, 0.0604], ["Y", 0.9866, 0.3271, 0.6773], ["O", 0.6104, 0.303, 0.2081], ["Y", 0.5258, 0.2135, 0.3541], ["O", 0.1079, 0.9998, 0.1799], ["O", 0.9325, 0.4918, 0.2539], ["Y", 0.6676, 0.7165, 0.6683], ["O", 0.7011, 0.8554, 0.0766], ["O", 0.6655, 0.5492, 0.1902], ["O", 0.2888, 0.2273, 0.9613], ["O", 0.3712, 0.1078, 0.3065], ["Y", 0.7596, 0.42, 0.2912], ["Y", 0.5998, 0.4536, 0.5504], ["O", 0.7122, 0.4442, 0.9469], ["O", 0.8705, 0.1711, 0.6442], ["O", 0.5567, 0.6453, 0.5322], ["O", 0.4924, 0.7417, 0.7365], ["O", 0.4229, 0.5999, 0.2651], ["Y", 0.7969, 0.2129, 0.4748], ["O", 0.8622, 0.3389, 0.8067], ["Y", 0.5794, 0.4293, 0.0687], ["Y", 0.2792, 0.3699, 0.5917], ["O", 0.6781, 0.8874, 0.5735], ["O", 0.6321, 0.1142, 0.5297], ["O", 0.9654, 0.5416, 0.9574], ["O", 0.6557, 0.3269, 0.4302], ["O", 0.8861, 0.8399, 0.3124], ["O", 0.3915, 0.2534, 0.4923], ["O", 0.2766, 0.5089, 0.7334], ["O", 0.5636, 0.2669, 0.9817], ["O", 0.1176, 0.3294, 0.8227], ["Y", 0.0206, 0.0625, 0.5986], ["O", 0.911, 0.3691, 0.5021], ["Y", 0.8471, 0.8661, 0.4929], ["Ba", 0.9616, 0.2934, 0.9861], ["Y", 0.2083, 0.1648, 0.794], ["O", 0.1834, 0.6305, 0.222], ["Y", 0.9656, 0.085, 0.2793], ["O", 0.8211, 0.0492, 0.1595], ["O", 0.9794, 0.5117, 0.6956], ["O", 0.7782, 0.6916, 0.8317], ["Y", 0.7375, 0.0319, 0.6882], ["O", 0.5908, 0.115, 0.7842], ["O", 0.4038, 0.4864, 0.5198], ["Y", 0.6884, 0.2782, 0.841], ["O", 0.1022, 0.7461, 0.7925], ["O", 0.7314, 0.5364, 0.6566], ["O", 0.7831, 0.1588, 0.9603], ["Y", 0.2798, 0.5705, 0.3835], ["O", 0.9488, 0.8581, 0.9596], ["O", 0.1702, 0.437, 0.4498], ["Ba", 0.2302, 0.1854, 0.1622], ["O", 0.36, 0.2695, 0.7448], ["O", 0.5995, 0.3274, 0.6804], ["Y", 0.1103, 0.5726, 0.82], ["O", 0.0977, 0.0243, 0.7643], ["O", 0.3554, 0.7922, 0.0485], ["Y", 0.0672, 0.5225, 0.1218], ["O", 0.8835, 0.0464, 0.4407], ["O", 0.4254, 0.4927, 0.0029], ["Y", 0.551, 0.9631, 0.4652], ["O", 0.8716, 0.2507, 0.2993]]}, "run_times": ["r²SCAN and HSE06 on the channel's crystal in our DFT code (8 atoms): 8 s on 16 vCPUs (Intel Xeon).", "melt, quench and vibrations of the glass with PET-MAD, 6 runs (96 atoms): 862 to 2,388 s each on 4 vCPUs (AMD EPYC, Intel Xeon).", "r²SCAN relaxation of the glass in our DFT code, 6 runs (96 atoms): 106 to 555 s each on 16 vCPUs (AMD EPYC).", "levels of the glass in our DFT code, once with HSE06 and twice with dielectric-dependent PBE0, 6 runs (96 atoms): 224 to 591 s each on 16 vCPUs (AMD EPYC, Intel Xeon).", "melt and quench of the insulator on the channel with PET-MAD, 10 runs (264 atoms): 1,088 to 1,526 s each on 16 vCPUs (AMD EPYC).", "r²SCAN relaxation of the stack in our DFT code, 10 runs (360 atoms): 219 to 447 s each on 16 vCPUs (AMD EPYC)."]}